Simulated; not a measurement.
{"material": "amorphous SiO₂/largely crystalline HfO₂ with an oxide layer of 75% Pb and 25% Sc", "family": "dipole layers between amorphous silica and largely crystalline hafnia", "design": {"dopant": "Sc", "codopant": "Pb", "share": 75}, "added_cations_1e14_per_cm2": {"Pb": 5.44, "Sc": 1.81}, "method": "Learned potentials made this structure. NEP89 quenched the two films, and PET-MAD relaxed them, and then, with every mass set to 25 u, melted the middle of the stack at 5000 K, held it at 3200 K for 4.5 ps, cooled it to 1400 K in 9 ps and then to 100 K, and relaxed it. r²SCAN at 500 eV (PAW, Γ point, dipole correction) then relaxed it for up to 12 steps, towards 0.12 eV/Å. Atoms tagged 0 stayed where the potentials put them, and those tagged 2 moved as one body. The undoped stacks' and crystalline oxides' values were calculated beforehand in the DFT code, with the same PAW files. A threshold shift is the vacuum step of a blank, which is the same stack with a layer of HfO₂, less this stack's.", "check_against_measurements": "This method missed its check: for six elements, differences between mean shifts were 0.32 V off, where 0.25 was allowed and predicting no change gives 0.44. That supports a large change's direction, and not its size. The other quantities are unchecked. No measured shift was compared for Pb. Measured with Sc alone, in other stacks: −0.05 V for a whole film of its oxide, with fixed charge taken out (Adachi et al., ECS Transactions 11(4), 157, 2007).", "limits": "There is no silicon channel, gate metal or fixed charge, and the layer was put at the interface by hand. The potentials have no explicit long-range electrostatics. PET-MAD's energies favour large dipoles more than r²SCAN's do, so it probably exaggerates differences between layers. The slab's free faces can set its gap. The melt's height is fixed by an assumed volume for each oxide, which the added thickness mostly repeats.", "note": "This is one small glass. Its step scatters from glass to glass by 0.6 to 1.2 V, depending on the layer, so only the mean of many is a prediction. A state's shares are as the DFT code divides it among the atoms, and another division would give other shares.", "zero_of_the_shifts": "The blank only adds HfO₂ to HfO₂, which should shift nothing, yet its vacuum step lies 0.26 ± 0.05 V from that of the stack with no layer, for an unknown cause. So the zero of these shifts is unsure by about that much, and those from the blank were mostly more negative than the measured ones.", "threshold_shift_of_all_cells_V": {"mean": -0.781, "standard_error": 0.069, "cells": 127, "mean_from_the_stack_with_no_layer": -0.507}, "r2SCAN": {"vacuum_step_hafnia_less_silica_eV": 0.315, "slab_gap_eV": 3.299, "highest_filled_state_shares": {"O": 0.94, "Si": 0.0, "Hf": 0.04, "Sc": 0.0, "Pb": 0.02}, "lowest_empty_state_shares": {"O": 0.39, "Si": 0.04, "Hf": 0.01, "Sc": 0.0, "Pb": 0.56}, "threshold_shift_V": -2.144, "largest_force_left_eV_per_angstrom": 0.16, "dopants": {"Pb": {"effective_coordination_number": 3.24, "oxygen_bond_angstrom": 2.311, "share_of_its_oxygens_on_Si": 0.41, "share_of_its_oxygens_on_Hf": 0.59}, "Sc": {"effective_coordination_number": 4.52, "oxygen_bond_angstrom": 2.042, "share_of_its_oxygens_on_Si": 0.38, "share_of_its_oxygens_on_Hf": 0.75}}, "Si_O_Si_bridges": 44, "oxygens_on_one_Si": 8, "O_O_bonds": 0}, "structure_from_the_learned_potentials": {"cell_angstrom": [10.5, 10.5, 29.0], "elements": "O O Si O O Si O O O O Si Si O Si O O Si Si Si O Si O O O Si Si O O O O Si Si O O O O Si O O O O O Si O Si Si O Si O O O O Si O O O O O O O O Si O Si Si Si O O Si O O O O O Hf O O O O O O Hf Hf Hf Hf O Hf Hf O O O O O O O Hf O Hf O O O O O O Hf O Hf Hf O O Hf O Hf O O O O O Hf Hf Hf O O Hf O O O Hf O O O Hf Hf O O Hf O O O O Hf Hf O O Sc O O O O O Pb Sc Pb Pb O Pb Pb Pb O O O", "tags": "10011100110111100111001010010100011010000001010000110001011001111111010121122121211112211111222221211221122211222122111111112222111221221211222211111111111111111", "positions_angstrom": [[8.114, 7.84, 14.725], [4.109, 6.675, 7.247], [1.584, 4.051, 7.77], [9.214, 0.5, 11.1], [6.969, 4.66, 10.878], [1.65, 4.648, 10.951], [2.352, 7.379, 5.494], [8.678, 5.124, 7.387], [3.401, 2.156, 9.698], [8.852, 3.606, 9.501], [1.629, 8.667, 6.214], [9.292, 7.624, 13.567], [4.994, 8.381, 14.886], [1.717, 8.94, 9.405], [6.61, 0.109, 12.009], [1.655, 8.47, 7.841], [7.398, 9.168, 8.303], [3.814, 9.026, 14.009], [7.637, 0.431, 10.79], [2.378, 3.383, 11.746], [3.836, 0.393, 6.072], [2.869, 3.189, 7.302], [3.437, 7.896, 12.834], [0.127, 3.354, 7.606], [3.463, 7.197, 11.357], [7.943, 5.652, 6.023], [7.91, 9.407, 5.203], [0.364, 8.913, 10.329], [6.96, 10.434, 7.383], [2.908, 8.121, 10.15], [5.672, 6.67, 7.667], [6.789, 10.482, 5.762], [5.194, 10.15, 5.522], [2.123, 10.489, 9.346], [4.244, 10.306, 13.116], [5.534, 3.272, 6.428], [10.302, 9.861, 11.614], [0.074, 8.82, 5.726], [6.182, 8.06, 8.363], [6.534, 6.389, 6.336], [7.602, 4.289, 5.151], [2.514, 9.981, 5.82], [3.943, 3.288, 6.073], [4.579, 10.477, 10.358], [9.007, 8.393, 5.929], [5.028, 0.445, 11.878], [3.984, 0.674, 7.678], [2.973, 6.073, 6.241], [8.116, 2.613, 7.054], [3.692, 1.853, 5.318], [0.158, 4.639, 11.476], [1.752, 4.445, 9.349], [9.042, 3.619, 7.902], [3.614, 4.779, 5.419], [7.008, 1.477, 5.118], [4.999, 6.666, 10.942], [8.846, 6.849, 5.376], [2.444, 5.964, 11.441], [8.491, 2.951, 12.163], [8.65, 8.45, 7.528], [5.913, 5.393, 8.635], [3.579, 0.647, 9.233], [7.118, 1.869, 10.188], [7.852, 3.233, 10.755], [3.77, 2.904, 11.051], [5.602, 5.296, 10.243], [9.354, 8.823, 12.437], [4.474, 4.234, 10.549], [7.038, 2.917, 5.888], [7.592, 9.661, 9.787], [1.665, 5.462, 6.992], [4.709, 2.037, 12.014], [0.563, 5.924, 23.876], [6.904, 1.345, 17.785], [2.726, 4.223, 19.769], [8.203, 7.665, 21.867], [5.482, 0.67, 22.062], [8.75, 6.317, 12.798], [8.247, 2.413, 23.821], [4.09, 9.441, 20.213], [0.557, 2.424, 23.881], [2.671, 0.931, 16.356], [2.902, 7.706, 19.713], [0.23, 5.948, 18.546], [5.465, 5.906, 18.247], [0.556, 9.427, 23.882], [6.955, 4.164, 23.448], [7.803, 7.781, 19.777], [9.41, 7.692, 18.618], [1.483, 7.702, 18.076], [9.292, 9.532, 20.257], [6.779, 2.41, 20.09], [8.203, 4.162, 21.863], [8.247, 9.41, 23.827], [5.482, 4.17, 22.058], [1.705, 7.675, 23.453], [0.232, 0.672, 22.065], [2.828, 0.534, 19.772], [2.953, 7.681, 21.866], [4.117, 2.404, 20.231], [4.252, 7.553, 18.174], [8.203, 0.662, 21.869], [5.482, 7.673, 22.06], [9.365, 2.457, 20.205], [5.361, 2.446, 18.616], [0.23, 7.674, 22.066], [4.367, 2.42, 22.348], [6.953, 7.665, 23.452], [10.285, 6.338, 16.575], [5.308, 5.552, 16.192], [1.703, 0.674, 23.456], [8.252, 5.909, 23.822], [9.618, 2.419, 22.35], [6.641, 4.058, 18.098], [5.806, 2.418, 23.876], [2.998, 9.426, 23.826], [6.992, 7.368, 17.686], [1.576, 9.365, 20.067], [8.041, 4.116, 19.757], [0.127, 9.436, 18.642], [0.319, 2.387, 18.293], [1.603, 0.318, 18.049], [4.076, 4.134, 18.192], [8.022, 0.76, 19.681], [2.954, 4.173, 21.862], [3.004, 5.925, 23.817], [3.001, 2.428, 23.824], [9.62, 5.919, 22.35], [4.008, 0.913, 18.053], [1.351, 4.282, 18.193], [4.171, 5.868, 20.143], [9.616, 9.422, 22.353], [6.952, 0.665, 23.453], [9.536, 0.726, 18.298], [5.81, 5.918, 23.872], [4.37, 5.921, 22.344], [9.444, 5.649, 20.144], [0.232, 4.169, 22.064], [1.658, 2.336, 19.785], [1.676, 6.011, 20.001], [1.708, 4.172, 23.451], [4.366, 9.422, 22.351], [5.805, 9.418, 23.879], [2.953, 0.679, 21.869], [8.777, 7.62, 16.609], [0.859, 0.248, 12.393], [2.683, 9.56, 15.138], [6.88, 9.519, 19.426], [9.274, 3.825, 18.03], [0.27, 7.573, 14.212], [9.252, 6.206, 10.741], [1.105, 7.961, 15.913], [7.807, 2.986, 16.484], [5.568, 9.295, 17.411], [1.14, 2.172, 16.408], [3.271, 4.371, 15.989], [6.105, 6.55, 14.284], [0.041, 2.406, 12.887], [6.868, 5.95, 19.822], [10.2, 9.101, 16.582], [3.93, 2.306, 15.799]]}, "structure_after_r2SCAN": {"cell_angstrom": [10.5, 10.5, 29.0], "elements": "O O Si O O Si O O O O Si Si O Si O O Si Si Si O Si O O O Si Si O O O O Si Si O O O O Si O O O O O Si O Si Si O Si O O O O Si O O O O O O O O Si O Si Si Si O O Si O O O O O Hf O O O O O O Hf Hf Hf Hf O Hf Hf O O O O O O O Hf O Hf O O O O O O Hf O Hf Hf O O Hf O Hf O O O O O Hf Hf Hf O O Hf O O O Hf O O O Hf Hf O O Hf O O O O Hf Hf O O Sc O O O O O Pb Sc Pb Pb O Pb Pb Pb O O O", "tags": "10011100110111100111001010010100011010000001010000110001011001111111010121122121211112211111222221211221122211222122111111112222111221221211222211111111111111111", "positions_angstrom": [[8.361, 7.528, 14.426], [4.109, 6.675, 7.247], [1.584, 4.051, 7.77], [9.36, 0.565, 10.892], [7.078, 4.66, 10.85], [1.716, 4.584, 10.944], [2.352, 7.379, 5.494], [8.678, 5.124, 7.387], [3.515, 2.16, 9.705], [8.94, 3.636, 9.501], [1.629, 8.667, 6.214], [9.467, 7.672, 13.204], [5.389, 8.073, 14.523], [1.796, 8.948, 9.402], [6.784, 0.159, 11.974], [1.655, 8.47, 7.841], [7.398, 9.168, 8.303], [4.143, 8.762, 13.822], [7.771, 0.476, 10.724], [2.462, 3.352, 11.755], [3.836, 0.393, 6.072], [2.869, 3.189, 7.302], [3.52, 7.752, 12.698], [0.127, 3.354, 7.606], [3.558, 7.127, 11.221], [7.943, 5.652, 6.023], [7.91, 9.407, 5.203], [0.487, 8.933, 10.39], [6.96, 10.434, 7.383], [3.008, 8.086, 10.042], [5.672, 6.67, 7.667], [6.789, 10.482, 5.762], [5.194, 10.15, 5.522], [2.215, 10.489, 9.374], [4.458, 10.124, 13.008], [5.534, 3.272, 6.428], [10.463, 10.053, 11.574], [0.074, 8.82, 5.726], [6.182, 8.06, 8.363], [6.534, 6.389, 6.336], [7.602, 4.289, 5.151], [2.514, 9.981, 5.82], [3.943, 3.288, 6.073], [4.727, 10.478, 10.306], [9.007, 8.393, 5.929], [5.19, 0.408, 11.836], [3.984, 0.674, 7.678], [2.973, 6.073, 6.241], [8.116, 2.613, 7.054], [3.692, 1.853, 5.318], [0.231, 4.648, 11.478], [1.774, 4.379, 9.342], [9.042, 3.619, 7.902], [3.614, 4.779, 5.419], [7.008, 1.477, 5.118], [5.097, 6.653, 10.855], [8.846, 6.849, 5.376], [2.53, 5.914, 11.292], [8.6, 2.928, 12.175], [8.65, 8.45, 7.528], [5.913, 5.393, 8.635], [3.668, 0.648, 9.248], [7.216, 1.915, 10.157], [7.964, 3.257, 10.778], [3.864, 2.867, 11.086], [5.704, 5.259, 10.247], [9.576, 9.209, 12.628], [4.597, 4.2, 10.641], [7.038, 2.917, 5.888], [7.649, 9.669, 9.769], [1.665, 5.462, 6.992], [4.774, 1.969, 12.045], [1.108, 5.42, 23.402], [7.346, 0.792, 17.346], [3.223, 3.738, 19.315], [8.748, 7.161, 21.393], [6.028, 0.166, 21.588], [8.77, 6.77, 12.052], [8.792, 1.909, 23.348], [4.612, 8.964, 19.714], [1.103, 1.92, 23.407], [3.062, 0.562, 15.951], [3.403, 7.226, 19.234], [0.753, 5.48, 18.07], [5.952, 5.413, 17.824], [1.101, 8.922, 23.408], [7.5, 3.66, 22.975], [8.323, 7.246, 19.336], [9.911, 7.187, 18.151], [1.968, 7.222, 17.562], [9.83, 9.029, 19.782], [7.304, 1.926, 19.611], [8.748, 3.658, 21.39], [8.792, 8.906, 23.354], [6.027, 3.665, 21.585], [2.25, 7.171, 22.979], [0.778, 0.168, 21.591], [3.33, 0.059, 19.321], [3.498, 7.177, 21.392], [4.647, 1.909, 19.763], [4.743, 7.051, 17.722], [8.748, 0.157, 21.395], [6.027, 7.169, 21.587], [9.905, 1.951, 19.727], [5.853, 1.968, 18.148], [0.776, 7.17, 21.592], [4.912, 1.916, 21.874], [7.499, 7.161, 22.978], [10.758, 5.845, 16.073], [5.743, 5.13, 15.755], [2.248, 0.17, 22.982], [8.797, 5.405, 23.348], [10.163, 1.915, 21.877], [7.127, 3.56, 17.601], [6.351, 1.914, 23.402], [3.544, 8.922, 23.353], [7.477, 6.85, 17.289], [2.096, 8.864, 19.564], [8.541, 3.624, 19.287], [0.617, 8.954, 18.157], [0.78, 1.895, 17.917], [2.021, -0.054, 17.653], [4.551, 3.648, 17.724], [8.518, 0.245, 19.237], [3.499, 3.668, 21.389], [3.549, 5.42, 23.343], [3.546, 1.924, 23.351], [10.165, 5.414, 21.876], [4.463, 0.461, 17.578], [1.823, 3.781, 17.756], [4.695, 5.36, 19.677], [10.161, 8.917, 21.88], [7.497, 0.16, 22.98], [9.978, 0.226, 17.817], [6.355, 5.414, 23.399], [4.916, 5.417, 21.871], [9.968, 5.156, 19.661], [0.777, 3.665, 21.591], [2.174, 1.873, 19.374], [2.19, 5.54, 19.522], [2.253, 3.668, 22.977], [4.911, 8.918, 21.878], [6.35, 8.914, 23.406], [3.498, 0.174, 21.396], [9.215, 7.102, 16.196], [1.042, 0.542, 12.194], [3.006, 9.165, 14.944], [7.399, 8.998, 19.036], [9.733, 3.304, 17.562], [0.441, 7.26, 13.705], [9.653, 6.234, 10.248], [1.47, 7.448, 15.394], [8.325, 2.364, 16.043], [6.048, 8.861, 17.069], [1.494, 1.732, 15.944], [3.702, 3.982, 15.569], [6.446, 6.212, 13.908], [0.185, 2.527, 13.003], [7.377, 5.417, 19.394], [10.62, 8.602, 16.126], [4.32, 1.925, 15.353]]}, "run_times": ["melt and quench of 2 cells with the learned potential PET-MAD, 64 runs (161 atoms): 2,574 to 8,389 s each on 4 vCPUs (AMD EPYC, Intel Xeon).", "r²SCAN relaxation, 128 runs (161 atoms): 114 to 1,259 s each on 16 vCPUs (AMD EPYC, Intel Xeon).", "HSE06 single point, 4 runs (161 atoms): 429 to 962 s each on 16 vCPUs (AMD EPYC, Intel Xeon)."]}